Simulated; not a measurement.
{"formula": "LaCu3Rh4O12", "space_group": "Im-3", "property": "Bader charges", "method": {"name": "r²SCAN+U (U = 3 eV on Cu), with Bader's analysis of the density", "program": "our DFT code", "known_error": "In our tests on over 100 crystals, our DFT code's and VASP's mean charges of an element differed by 0.01 e in the median, and by about 0.3 e at most, in perchlorates, where our DFT code's match a calculation with all the electrons."}, "notes": ["A Bader charge is not an oxidation state: in a salt it's usually smaller, and in an alloy it also counts how the atoms share the space.", "Our own script averages the atoms' charges, and gives any maximum of the density on a bond between two like atoms of a non-metal or metalloid to those atoms.", "Electrons between the atoms, as in an electride, count as an atom's unless the density has a maximum there.", "The remaining notes are on the crystal's structure and ground state.", "r²SCAN+U can choose the wrong magnetic order, or give one to a crystal that really has none."], "caution": "The crystal's structure or ground state is in some doubt; see the notes after the results.", "structure": {"cell": {"a": 7.486}, "sites": [["La", "2a", 0, 0, 0], ["Cu", "6b", 0, 0.5, 0.5], ["Rh", "8c", 0.25, 0.25, 0.25], ["O", "24g", 0, 0.174, 0.3062]], "relaxed_in": "r²SCAN+U (U = 3 eV on Cu)", "starting_structure": "a calculated one from the Alexandria database"}, "values": {"mean_charges_e": {"La": 2.15, "Cu": 1.21, "Rh": 1.58, "O": -1.01}, "mean_basin_volumes_Å3": {"La": 15.8, "Cu": 9.7, "Rh": 10.8, "O": 10.1}}, "ground_state": {"method": "r²SCAN+U", "program": "our DFT code", "energy_above_hull_meV_per_atom": 8, "magnetic_order": "ferromagnetic", "kind_of_order_is_decided_in_this_method": false}, "notes_on_the_results": {"notes": ["The remaining notes are on the crystal's structure and ground state.", "The magnetic order is undecided, since the lowest states are too close to rank with confidence.", "The Rh ions lie on a symmetry axis and, by a rough count from the net moment, may have their d level partly filled, and no run started from a Jahn–Teller distortion that alternates from ion to ion. So r²SCAN+U could have missed a gap that needs such a distortion, or an order of the orbitals or charges.", "The ground state's Fermi level lies about 0.6 eV below a gap of about 0.3 eV, with 3 holes between them for every 20 atoms.", "The crystal comes out as a metal with its U, which suits insulators: a U favours moments, and an order of charges or orbitals that would open a gap can be missed.", "The ground state leaves out spin–orbit coupling, which is strong on Rh, and can change or remove the moments, and with them the order and any gap."]}, "run_times": {"this_property": ["Our DFT code, r²SCAN+U single point with Bader charges (20 atoms, 8×8×8 k-mesh, spin-polarised): 32 s on 16 vCPUs (AMD EPYC)."]}}